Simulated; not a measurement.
{"what": "The passage of one Cu atom through monolayer 1H-MoS₂ with two neighbouring empty S columns.", "series": ["Metals through monolayer 1H-MoS₂ with two neighbouring empty S columns (the metal changes)", "Cu through openings in monolayer 1H-MoS₂ (the opening changes)"], "method": "Plane-wave PAW DFT in our DFT code, with a smooth cutoff about 450 eV, Gaussian smearing of 0.01 eV, a dipole correction and a search for lower electronic states at each minimum and top. Structures, and every value that names no other method, are from r²SCAN+rVV10 on Γ alone, at its own lattice constant. The values of HSE06+rVV10, rev-vdW-DF2, RPBE are single points at those structures, and not their own minima or saddles. HSE06's rVV10 has our DFT code's own fitted damping. RPBE has no dispersion. Each value under energies includes the change that r²SCAN+rVV10 gave on a Γ-centred 3×3 k-mesh. The periodic cell is neutral, with one guest, and the sheet free-standing, with no substrate, metal film or field. Energies are static, with no zero-point or thermal terms, and with collinear spin and no spin–orbit coupling.", "search": "The learned potential PET-MAD-S 1.6 proposed the structures: it dropped the atom on up to ten spots of each face (or of one, where they're alike) and put it at 16 random places in the sheet, all within 3.0 Å of the defect's middle, and relaxed 14 ways through, of which 3 had their minima relaxed in DFT. The minima and tops given here were then relaxed in r²SCAN+rVV10, with every atom free and the cell fixed, the tops by a climbing elastic band. The atom was also dropped into the widest channel in r²SCAN+rVV10 itself. The path is the lowest over all those hops, which may be joined through copies by symmetry. Hops that looked far lower than the highest weren't climbed. No path was tried on which the atom stays behind in place of one of the sheet's, so a lower route may exist.", "lab_check": "The barriers are unchecked, as we found no measured one for a metal's passage through a known opening. Against related measurements, mostly on supported sheets or bulk crystals, r²SCAN+rVV10 missed two of our marks. Taking a top under the free atom's energy plus 0.3 eV as passable, it gave 4 of 5 reported outcomes (3 of them inferred with DFT's help), but not the only one that was blocked, Au at bilayer silica. For K on graphene it gave a binding 46% (0.46 eV) stronger, and a height just over 7% lower, than those on graphite, against marks of 25% and 7%. It met our marks on 6 bond lengths in graphene's holes (1.2% off on average; 4 are EXAFS fits of N-doped carbon powders) and on adatoms' sites and magnetism (5 of 6 right, but not Co's site).", "known_errors": "The search can miss a lower path or minimum. A second one, with other random starts and twice the effort, moved 5 of 58 random cases' barriers by over 0.1 eV: one down by 0.4 eV (53%), and four up by 8 to 14%. Another learned potential led DFT to a barrier over 0.1 eV lower in 2 of 27 (by 4 to 5%), and to such a deeper minimum in 1 of 28 (by 7% of its binding). Cells about twice as large moved 10 barriers by 0.05 eV on average (1.5% of their mean, but 45% of the smallest), and their binding energies by up to 7%, though the cases that depend most on the k-mesh weren't among them. In 4 cases VASP, on the same structures, differed by up to 0.02 eV in the barrier (at most 8%) and up to 0.13 eV in the binding energy (29% of that one).", "definitions": "A minimum counts if the guest has pulled none of the sheet's atoms from its place and lies within 3.8 Å of the defect's axis, or else only where no other was found. A landing is the lowest such one that an atom dropped from that side relaxed into, which can lie within the sheet, or at which the proposed paths stopped at over 2.1 Å from the middle on that side, if the way from there has the same top. A barrier is the path's top over that landing, so it leaves out the energy to get away again afterwards. The binding energy is the free atom's and the empty sheet's, less that of the deepest minimum that counts, which needn't lie on the path. A height is over the sheet's middle plane, as that lies about the atom. The solid metal is fcc Cu.", "empty_sheet": {"cell": "Mo27S50", "unstrained_lattice_constant_A": 3.172, "faces_are_alike": true, "widest_straight_channel_radius_to_the_nuclei_A": 1.66, "cell_moment_muB": {"r²SCAN+rVV10": 0.0, "HSE06+rVV10": 0.0, "rev-vdW-DF2": 0.0, "RPBE": 0.0}, "highest_filled_and_lowest_empty_level_from_the_upper_vacuum_eV": {"r²SCAN+rVV10": [-6.01, -5.29], "HSE06+rVV10": [-6.29, -5.13]}, "about": "This is the lowest form that was found from starts near the plain cut. One whose atoms have hopped to other sites could be lower.", "largest_move_as_the_opening_relaxed_A": 0.32}, "free_atom_moment_muB": {"r²SCAN+rVV10": 1.0, "HSE06+rVV10": 1.0, "rev-vdW-DF2": 1.0, "RPBE": 1.0}, "outcome": "In r²SCAN+rVV10 the opening holds the atom 1.7 eV more tightly than the perfect sheet does, so getting away costs more than passing.", "energies": {"barrier_from_above_eV": {"r²SCAN+rVV10": 1.51, "HSE06+rVV10": 1.57, "rev-vdW-DF2": 1.72, "RPBE": 1.9}, "binding_energy_eV": {"r²SCAN+rVV10": 3.52, "HSE06+rVV10": 3.35, "rev-vdW-DF2": 3.06, "RPBE": 2.45}, "top_over_the_free_atom_eV": {"r²SCAN+rVV10": -2.01, "HSE06+rVV10": -1.78, "rev-vdW-DF2": -1.35, "RPBE": -0.55}, "deepest_minimum_over_the_solid_metal_eV": {"r²SCAN+rVV10": 0.61}, "top_over_the_solid_metal_eV": {"r²SCAN+rVV10": 2.12}, "deepest_minimum_over_an_adatom_on_the_perfect_sheet_eV": {"r²SCAN+rVV10": -1.74, "HSE06+rVV10": -1.98, "rev-vdW-DF2": -1.71, "RPBE": -1.68}, "top_over_an_adatom_on_the_perfect_sheet_eV": {"r²SCAN+rVV10": -0.23, "HSE06+rVV10": -0.41, "rev-vdW-DF2": 0.01, "RPBE": 0.22}}, "agreement": {"barrier_from_above": "The 4 functionals span 0.39 eV (26% of r²SCAN+rVV10's value), and agree on the sign.", "binding_energy": "The 4 functionals span 1.07 eV (30% of r²SCAN+rVV10's value), and agree on the sign.", "top_over_the_free_atom": "The 4 functionals span 1.46 eV (73% of r²SCAN+rVV10's value), and agree on the sign."}, "rates": {"about": "log₁₀ of the passages a second of an atom at the upper landing, by Arrhenius's law with an assumed, and not calculated, attempt frequency of 10¹³ per second. It leaves out getting away on the far side, and the atom's leaving by easier ways.", "at_100_C": {"r²SCAN+rVV10": -7.4, "HSE06+rVV10": -8.2, "rev-vdW-DF2": -10.2, "RPBE": -12.7, "spread_in_decades": 5.3}, "at_400_C": {"r²SCAN+rVV10": 1.7, "HSE06+rVV10": 1.2, "rev-vdW-DF2": 0.1, "RPBE": -1.2, "spread_in_decades": 2.9}}, "landing_from_above": {"height_A": 1.86, "nearest_neighbours_A": {"Mo": [2.56, 2.59, 2.64]}, "guest_hirshfeld_moment_muB": 0.05, "guest_bader_charge_e": 0.13, "largest_move_of_a_sheet_atom_A": 0.24, "cell_moment_muB": {"r²SCAN+rVV10": 1.0, "HSE06+rVV10": 1.0, "rev-vdW-DF2": 1.0, "RPBE": 1.0}, "highest_filled_and_lowest_empty_level_from_the_upper_vacuum_eV": {"r²SCAN+rVV10": [-5.54, -5.05], "HSE06+rVV10": [-5.92, -4.89]}}, "top_of_the_path": {"height_A": -0.0, "nearest_neighbours_A": {"Mo": [2.26, 2.42, 2.44], "S": [2.43, 2.43]}, "guest_hirshfeld_moment_muB": 0.09, "guest_bader_charge_e": 0.06, "sheet_bonds_opened": ["Mo–S from 2.53 to 4.39 Å", "Mo–S from 2.53 to 4.39 Å"], "sheet_bonds_made": ["Mo–S from 3.59 to 2.41 Å", "Mo–S from 3.59 to 2.41 Å"], "largest_move_of_a_sheet_atom_A": 1.55, "cell_moment_muB": {"r²SCAN+rVV10": 1.0, "HSE06+rVV10": 1.0, "rev-vdW-DF2": 1.0, "RPBE": 1.0}, "highest_filled_and_lowest_empty_level_from_the_upper_vacuum_eV": {"r²SCAN+rVV10": [-5.79, -5.26], "HSE06+rVV10": [-6.1, -5.07]}, "energy_of_bending_the_sheet_alone_eV": 1.17}, "lower_minimum_with_an_atom_of_the_sheet_out_of_its_place": {"under_the_deepest_that_counts_eV": 0.23, "height_A": 1.78, "from_the_axis_A": 2.7, "nearest_neighbours_A": {"Mo": [2.57, 2.62, 2.62]}, "sheet_bonds_opened": ["Mo–S from 2.38 to 3.78 Å", "Mo–S from 2.53 to 4.95 Å"], "sheet_bonds_made": ["Mo–S from 3.59 to 2.37 Å", "Mo–S from 4.73 to 2.44 Å"]}, "path": {"about": "From above to below, in r²SCAN+rVV10, without the finer mesh. Energies count from the landing from above, and the images' include the smearing's entropy.", "steps": [{"minimum_eV": 0.0, "height_A": 1.86, "nearest_neighbours_A": {"Mo": [2.56, 2.59, 2.64]}}, {"hop": "a copy of another by symmetry", "top_eV": 0.86, "images_height_A": [1.86, 1.87, 1.82, 2.0, 2.04, 2.02, 1.98, 1.95, 1.97], "images_eV": [0.0, 0.39, 0.45, 0.71, 0.68, 0.86, 0.63, 0.07, -0.01], "images_cell_moment_muB": [1.0, 1.0, 1.0, 1.0, 1.0, 1.0, 1.0, 1.0, 1.0]}, {"minimum_eV": -0.01, "height_A": 1.97, "nearest_neighbours_A": {"Mo": [2.56, 2.6, 2.63]}}, {"hop": "a copy of another by symmetry", "top_eV": 1.44, "images_height_A": [1.97, 1.99, 2.04, 1.86, 2.06, 2.53, 2.04, 1.66, 1.45], "images_eV": [-0.01, 0.75, 0.7, 0.61, 0.89, 1.44, 0.94, 0.84, 0.63], "images_cell_moment_muB": [1.0, 1.0, 1.0, 1.0, 1.0, 1.0, 1.0, 1.0, 1.0], "its_dips_relaxed": [{"minimum_eV": 0.42, "height_A": 1.76, "nearest_neighbours_A": {"S": [2.33, 2.45, 2.55], "Mo": [2.56, 2.59, 2.74]}}]}, {"minimum_eV": 0.63, "height_A": 1.45, "nearest_neighbours_A": {"S": [2.2], "Mo": [2.46, 2.59, 2.82]}}, {"hop": "climbed", "top_eV": 1.51, "images_height_A": [1.45, 1.0, -0.0, -0.52, -1.12, -1.45], "images_eV": [0.63, 0.9, 1.51, 1.31, 0.78, 0.63], "images_cell_moment_muB": [1.0, 1.0, 1.0, 1.0, 1.0, 1.0]}, {"minimum_eV": 0.63, "height_A": -1.45, "nearest_neighbours_A": {"S": [2.2], "Mo": [2.46, 2.59, 2.82]}}, {"hop": "climbed", "top_eV": 1.44, "images_height_A": [-1.45, -1.66, -2.04, -2.53, -2.06, -1.86, -2.04, -1.99, -1.97], "images_eV": [0.63, 0.84, 0.94, 1.44, 0.89, 0.61, 0.7, 0.75, -0.01], "images_cell_moment_muB": [1.0, 1.0, 1.0, 1.0, 1.0, 1.0, 1.0, 1.0, 1.0], "its_dips_relaxed": [{"minimum_eV": 0.42, "height_A": -1.76, "nearest_neighbours_A": {"S": [2.33, 2.45, 2.55], "Mo": [2.56, 2.59, 2.74]}}]}, {"minimum_eV": -0.01, "height_A": -1.97, "nearest_neighbours_A": {"Mo": [2.56, 2.6, 2.63]}}, {"hop": "climbed", "top_eV": 0.86, "images_height_A": [-1.97, -1.95, -1.98, -2.02, -2.04, -2.0, -1.82, -1.87, -1.86], "images_eV": [-0.01, 0.07, 0.63, 0.86, 0.68, 0.71, 0.45, 0.39, 0.0], "images_cell_moment_muB": [1.0, 1.0, 1.0, 1.0, 1.0, 1.0, 1.0, 1.0, 1.0]}, {"minimum_eV": 0.0, "height_A": -1.86, "nearest_neighbours_A": {"Mo": [2.56, 2.59, 2.64]}}], "crosses_this_far_from_the_axis_A": 2.8, "higher_paths_tops_eV": [1.96, 2.0]}, "structures": {"about": "Cartesian positions in Å, from r²SCAN+rVV10, of the guest and of 24 of the sheet's atoms about its way.", "cell": [[14.276, 8.242, 0.0], [-14.276, 8.242, 0.0], [0.0, 0.0, 17.0]], "empty": ["Mo 3.91 -3.18 0.00", "Mo 2.15 -0.56 0.00", "S 3.81 -1.35 1.55", "S 3.81 -1.35 -1.55", "Mo 5.48 -0.45 0.00", "Mo -0.66 -0.38 0.00", "Mo -2.22 2.19 0.00", "S -2.34 4.01 1.55", "S -2.34 4.01 -1.55", "Mo 0.59 2.14 0.00", "S 2.14 1.23 1.56", "S 2.14 1.23 -1.56", "Mo -0.80 4.97 0.00", "S 0.73 3.98 1.55", "S 0.73 3.98 -1.55", "Mo 3.86 2.23 0.00", "S 5.49 1.37 1.55", "S 5.49 1.37 -1.55", "Mo 2.35 4.97 0.00", "S 3.93 4.07 1.54", "S 3.93 4.07 -1.55", "Mo 0.79 -3.02 0.00", "S -2.11 -1.22 1.58", "S -2.11 -1.22 -1.58"], "landing_from_above": ["Cu -0.91 1.05 1.85", "Mo 3.90 -3.17 0.00", "Mo 2.17 -0.52 0.02", "S 3.82 -1.35 1.56", "S 3.81 -1.34 -1.53", "Mo 5.48 -0.45 0.01", "Mo -0.59 -0.60 -0.07", "Mo -2.24 2.24 -0.02", "S -2.35 4.05 1.54", "S -2.33 4.05 -1.56", "Mo 0.63 2.20 0.05", "S 2.20 1.27 1.59", "S 2.15 1.25 -1.53", "Mo -0.79 5.00 0.01", "S 0.75 4.03 1.58", "S 0.74 4.00 -1.53", "Mo 3.88 2.24 0.02", "S 5.50 1.37 1.56", "S 5.48 1.37 -1.54", "Mo 2.35 4.99 0.02", "S 3.94 4.08 1.56", "S 3.93 4.07 -1.53", "Mo 0.75 -3.04 -0.02", "S -2.10 -1.27 1.56", "S -2.16 -1.29 -1.62"], "top_of_the_path": ["Cu 2.31 1.50 0.00", "Mo 3.94 -3.20 0.00", "Mo 2.08 -0.90 0.00", "S 3.80 -1.34 1.57", "S 3.80 -1.34 -1.57", "Mo 5.46 -0.38 0.00", "Mo -0.46 -0.80 0.00", "Mo -2.33 2.51 0.00", "S -2.39 4.23 1.60", "S -2.39 4.23 -1.60", "Mo -0.01 2.28 0.00", "S 0.76 0.53 1.60", "S 0.76 0.53 -1.60", "Mo -0.81 5.08 0.00", "S 0.70 3.96 1.55", "S 0.70 3.96 -1.55", "Mo 4.34 2.51 0.00", "S 5.67 1.42 1.59", "S 5.67 1.42 -1.59", "Mo 2.42 4.90 0.00", "S 4.07 4.21 1.60", "S 4.07 4.21 -1.60", "Mo 0.84 -3.23 0.00", "S -2.17 -1.32 1.57", "S -2.17 -1.32 -1.57"]}, "run_times": ["relaxation with r²SCAN+rVV10 in our DFT code (3 atoms): 6 s on 8 vCPUs (AMD EPYC).", "starting structures, relaxed by the learned potential PET-MAD-S 1.6 (77 atoms): 58 s on 4 vCPUs (AMD EPYC).", "r²SCAN+rVV10 relaxations in our DFT code, with searches for lower electronic states, 29 runs (77 to 78 atoms): 103 to 491 s each on 16 vCPUs (AMD EPYC).", "a search for resting places and paths, by the learned potential PET-MAD-S 1.6 (78 atoms): 1,175 s on 8 vCPUs (Intel Xeon).", "r²SCAN+rVV10 climbing elastic band in our DFT code, with a search for lower electronic states at its top, 10 runs (78 atoms): 502 to 1,758 s each on 16 vCPUs (AMD EPYC).", "single points in our DFT code, with searches for lower electronic states, by r²SCAN+rVV10, rev-vdW-DF2, RPBE, 4 runs (1 to 78 atoms): 31 to 503 s each on 16 vCPUs (AMD EPYC).", "HSE06+rVV10 single point in our DFT code, started from r²SCAN+rVV10's, with searches for lower electronic states, 4 runs (1 to 78 atoms): 22 to 68 s each on one H200.", "single points in our DFT code, with searches for lower electronic states, by r²SCAN+rVV10 (77 atoms): 99 s on 16 vCPUs (AMD EPYC).", "r²SCAN+rVV10 relaxation of the solid metal in our DFT code (1 atoms): 8 s on 8 vCPUs (AMD EPYC)."]}